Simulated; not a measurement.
{"formula": "VRhPt", "space_group": "C2/m", "property": "magnetic ordering temperature, exchange couplings and magnons", "method": {"name": "r²SCAN linear response, with a classical Monte Carlo", "program": "The DFT code and UppASD 6.0.2"}, "notes": ["The spins are turned slightly, with all the electrons free to relax, and the energy is mapped on E = −Σ J e·e over pairs of unit vectors, so a positive J favours parallel spins.", "The model leaves out anisotropy, which can hold a collinear order against a small gain.", "The Curie–Weiss temperature is much rougher than an ordering temperature, and can have the wrong sign where couplings compete.", "A coupling's neighbours are the number of such pairs that an atom of its first site has, on average.", "The values leave out spin–orbit coupling."], "caution": "Some of these results are doubtful; see the notes after them.", "values": {"neel_temperature_K": null, "mean_field_temperature_K": null, "curie_weiss_temperature_K": -26, "model_keeps_the_order": false, "magnon_bandwidth_meV": null, "mean_spins_with_what_they_induce_μB": {"V": 0.74}, "chief_couplings": [{"pair": "V–V", "distance_Å": 2.75, "neighbours": 2, "spins": "parallel", "J_meV": 18.6}, {"pair": "V–V", "distance_Å": 3.59, "neighbours": 1, "spins": "opposed", "J_meV": -0.7}, {"pair": "V–V", "distance_Å": 3.67, "neighbours": 1, "spins": "opposed", "J_meV": -5.8}, {"pair": "V–V", "distance_Å": 4.53, "neighbours": 2, "spins": "parallel", "J_meV": -3.2}, {"pair": "V–V", "distance_Å": 4.53, "neighbours": 2, "spins": "opposed", "J_meV": -0.8}, {"pair": "V–V", "distance_Å": 4.58, "neighbours": 2, "spins": "opposed", "J_meV": -0.9}, {"pair": "V–V", "distance_Å": 5.49, "neighbours": 2, "spins": "parallel", "J_meV": -7.3}, {"pair": "V–V", "distance_Å": 6.84, "neighbours": 2, "spins": "opposed", "J_meV": -0.9}, {"pair": "V–V", "distance_Å": 8.24, "neighbours": 2, "spins": "parallel", "J_meV": -3.8}]}, "structure": {"cell": {"a": 13.914, "b": 2.746, "c": 4.528, "beta": 102.01}, "sites": [["V", "4i", 0.1043, 0, 0.3101], ["Rh", "4i", 0.2485, 0, 0.7523], ["Pt", "4i", 0.4371, 0, 0.2164]], "relaxed_in": "r²SCAN", "starting_structure": "a calculated one from the Alexandria database"}, "ground_state": {"method": "r²SCAN", "program": "dft", "energy_above_hull_meV_per_atom": 26, "magnetic_order": "antiferromagnetic"}, "notes_on_the_results": {"notes": ["In this calculation it is a metal.", "All of one atom's couplings add up to: V +36.9 meV. In such a sum each counts as positive where it favours this order. The model fades them out between 12 and 24 Å, and each sum is of the faded ones, though the chief couplings are given whole. Couplings that aren't listed change these sums markedly. In the model, parallel spins lie 22 meV per spin above this order, with the structure held.", "Cooled in UppASD, the model ends in a spiral or canted state, 3.9 meV per spin below this order. That gain is 17.4% of the cooled state's energy. In that state the V–V pairs at 2.75 Å that are parallel in this order have a mean cosine of +0.50, and the V–V pairs at 5.49 Å that are parallel in this order have a mean cosine of −0.50.", "In a classical Monte Carlo (UppASD) the cooled state orders at 80 K, against 173 K in mean field. Since that state isn't the collinear order that was calculated, neither of its temperatures is given as a value. Couplings from small turns may not hold so far from the calculated order, so they suggest only that turning some spins would lower it. Moments this small change their size as they turn, which the model leaves out, so the temperatures may be wrong by a factor of two or more.", "The response is on a k-mesh of 1,188 points, with a smearing of 0.1 eV.", "A metal's distant couplings converge slowly. In our test on 142 metals of up to 16 atoms, by the force theorem, a k-mesh 1.5 times as fine, with the couplings faded out by 36 Å, changed the mean-field temperature by a median 1%. It changed those stiffnesses and magnon speeds that we would give as values by a median 3%, and one in ten by over 14%, and it reversed the order's stability against small turns in 9 of the metals.", "The remaining notes are on the crystal's structure and ground state.", "Only some starts reach its moments, and DFT often gives such a metal moments that the real one lacks, so this one's may not be real."]}, "run_times": {"this_property": ["r²SCAN single point (6 atoms, 200 k-points, spin-polarised, light settings): 11 s on 4 vCPUs (AMD EPYC).", "r²SCAN single point with exchange couplings (6 atoms, 1,188 k-points, spin-polarised): 7.3 min on 16 vCPUs (Intel Xeon).", "UppASD, classical Heisenberg Monte Carlo temperature scan with the model's ground state (2 spins and 1,345 couplings per cell, supercells of some thousands of spins): 7.6 min on 4 vCPUs (AMD EPYC).", "Together these used 2.5 vCPU-hours."]}}